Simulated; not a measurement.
{"formula": "AgAuF5", "space_group": "P-1", "property": "quasiparticle band gap", "method": {"name": "G₀W₀ from r²SCAN, without phonons or spin–orbit coupling", "program": "VASP 6.6.1", "known_error": "We have no test on such magnets, and in our tests on 16 magnetic insulators of 3d metals, G₀W₀ from r²SCAN missed the measured gap, mostly an optical one, by 0.35 eV on average and by 1.1 at worst, and was usually too narrow."}, "notes": ["Whether the gap is direct is judged in the zone of the magnetic cell, which is twice as large as the crystal's primitive cell and folds its bands.", "VASP gives the quasiparticle levels, in the ground state's magnetic order, and our own scripts extrapolate them in k-points and basis and interpolate them between k-points.", "The remaining notes are on the crystal's structure and ground state.", "r²SCAN can choose the wrong magnetic order, or give one to a crystal that really has none."], "caution": "Some of these results are doubtful; see the notes after them.", "structure": {"cell": {"a": 4.031, "b": 4.741, "c": 5.992, "alpha": 92.99, "beta": 100.6, "gamma": 106.64}, "sites": [["Ag", "1a", 0, 0, 0], ["Au", "1g", 0, 0.5, 0.5], ["F", "1d", 0.5, 0, 0], ["F", "2i", 0.1264, 0.4066, 0.8082], ["F", "2i", 0.214, 0.2234, 0.3798]], "relaxed_in": "r²SCAN", "starting_structure": "a calculated one, made by putting other elements into a structure from the Materials Project or the Crystallography Open Database and relaxing it with the learned potential PET-OMat"}, "values": {"band_gap_eV": 2.07, "gap_type": "direct, or nearly so", "least_direct_gap_eV": 2.07, "numerical_error_eV": 0.08, "band_gap_with_spin_orbit_eV": null, "band_gap_in_r²SCAN_eV": 0.78, "quasiparticle_weight_at_valence_top": 0.65, "quasiparticle_weight_at_conduction_bottom": 0.63}, "ground_state": {"method": "r²SCAN", "program": "our DFT code", "energy_above_hull_meV_per_atom": 0, "band_gap_eV": 0.7, "magnetic_order": "antiferromagnetic"}, "notes_on_the_results": {"notes": ["Other k-points, in another valley or along a flat band, lie so near an edge in energy that whether the gap is direct is too close to tell.", "By their charge within the atoms' spheres, the states at the top are 40% F p, 37% Ag d and 14% Au d, and those at the bottom 51% Ag d, 29% F p and 10% Au d. In these runs r²SCAN's own gap is 0.78 eV, and these two states lie 0.86 eV apart in it. The electrons' permittivity ε∞, in the RPA on r²SCAN's orbitals, is 5.0 on the finest mesh. The quasiparticles' weights Z are 0.65 at the top and 0.63 at the bottom.", "Convergence: meshes of 8 and 12 k-points, with the screening and the empty bands cut off at 100 eV, put the two edge states 1.87 eV apart. Extrapolating the mesh changes that by 0.00 eV, and extrapolating the basis by +0.20 eV. These steps are numerical, and only their sum is G₀W₀'s gap. The basis's effect was found on a coarse mesh, with cutoffs of up to 380 eV, and carried to these states by a fit on their orbitals. The gap's numerical error is about ±0.08 eV, mostly from the basis.", "With spin–orbit coupling and the spins along c, the gap is 2.04 eV. The shifts are those of like states in self-consistent r²SCAN+U, at the edges' k-points and others near them in energy. That run has a U of 4 eV, starts from the collinear filling of the d orbitals, and tries no other. These values with the coupling are unsure, since on Ag the coupling may be strong enough to reorder a shell or to bring another level to the gap, which such shifts would miss."]}, "run_times": {"this_property": ["Our DFT code, r²SCAN single point with band energies (14 atoms, 432 k-points, bands at 5 k-points, spin-polarised): 54 s on 16 vCPUs (Intel Xeon)."]}}